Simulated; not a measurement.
{"formula": "CuGaS2", "space_group": "Pmn2_1", "property": "Seebeck coefficient against doping and temperature", "of": {"carriers": "holes"}, "method": {"name": "Boltzmann equation at a constant relaxation time, on r²SCAN's bands with spin–orbit coupling", "program": "The DFT code and BoltzTraP2 26.3.1", "known_error": "In our tests on six undoped semimetals at 300 K, it had the wrong sign in four, and missed the measured coefficients by 9 to 177 μV/K. In later tests with the DFT code on ScAs and WSi₂, whose bands overlap by over 1 eV, it had the right signs, and missed their small coefficients by up to 7 μV/K. In our tests on 18 doped crystals with gaps under 1 eV in r²SCAN, it missed 76 measured coefficients by 24 μV/K in the median, and nine in ten by under 100."}, "notes": ["BoltzTraP2 interpolated the bands from 187 k-points that symmetry leaves distinct, and misses further points near the edges by about 1 meV.", "The undoped values hang on the gap, and the coefficient above all on the assumption that electrons and holes have the same relaxation time.", "Each mass is that of one parabolic band with as many holes and the same conductivity or Seebeck coefficient. Those are of the holes alone, and count the undoped crystal's own among them.", "While one sign of carrier conducts, the coefficient depends on how the relaxation time changes with energy, and not on its length. The second set of values has scattering in proportion to the density of states, which in doped crystals missed measurements by more, nearly always falling short, and sometimes had the wrong sign.", "The highest power factor is sought among the dopings of 10¹⁷ to 10²¹ per cm³ that give the coefficient the carriers' own sign, and leave the Fermi level within 0.5 eV of the gap.", "Doping only moves the Fermi level in the static crystal's bands, which is crude at 10²¹ per cm³. Phonon drag and polarons are left out, and whether the crystal can be so doped or so heated isn't calculated.", "The remaining notes are on the crystal's structure and ground state.", "r²SCAN puts Cu's and Ag's filled d levels too high, so such a compound's gap is typically 0.6 to 1.1 eV too narrow, and can close."], "caution": "Some of these results are doubtful; see the notes after them.", "structure": {"cell": {"a": 3.779, "b": 7.498, "c": 5.306}, "sites": [["Cu", "2a", 0, 0.1221, 0], ["Ga", "2a", 0, 0.6395, 0.0328], ["S", "2a", 0, 0.3724, 0.2639], ["S", "2a", 0, 0.8817, 0.2641]], "relaxed_in": "r²SCAN", "starting_structure": "a calculated one from the Alexandria database"}, "values": {"net_doping_per_cm3": [1e+18, 1e+19, 1e+20, 1e+21], "seebeck_coefficient_microvolt_per_K": {"300 K": [-23, 117, 136, 20], "600 K": [-26, 22, 165, 42], "900 K": [-31, -9, 134, 64]}, "seebeck_coefficient_with_scattering_by_density_of_states_microvolt_per_K": {"300 K": [-78, -109, 24, 9], "600 K": [-66, -76, -71, 19], "900 K": [-57, -62, -78, 22]}, "seebeck_coefficient_by_axis_microvolt_per_K": {"a": {"300 K": [33, 170, 139, 19], "600 K": [40, 95, 179, 40], "900 K": [26, 54, 169, 61]}, "b": {"300 K": [-128, -91, 91, -11], "600 K": [-136, -139, -13, -4], "900 K": [-140, -144, -118, 41]}, "c": {"300 K": [-64, 68, 135, 24], "600 K": [-68, -31, 154, 49], "900 K": [-64, -48, 106, 75]}}, "conductivity_over_relaxation_time_1e18_per_ohm_m_s": {"300 K": [0.73, 0.76, 4.2, 28], "600 K": [2.1, 2.0, 4.2, 28], "900 K": [3.7, 3.6, 4.8, 26]}, "conductivity_over_relaxation_time_by_axis_1e18_per_ohm_m_s": {"a": {"300 K": [1.2, 1.5, 9.6, 64], "600 K": [3.2, 3.3, 9.4, 62], "900 K": [5.8, 5.9, 10, 59]}, "b": {"300 K": [0.4, 0.25, 0.44, 1.0], "600 K": [1.2, 0.97, 0.54, 0.99], "900 K": [2.0, 1.8, 0.97, 1.0]}, "c": {"300 K": [0.6, 0.54, 2.5, 20], "600 K": [1.8, 1.6, 2.7, 19], "900 K": [3.3, 3.1, 3.4, 19]}}, "undoped_seebeck_coefficient_microvolt_per_K": {"300 K": -40, "600 K": -30, "900 K": -33}, "undoped_seebeck_coefficient_with_scattering_by_density_of_states_microvolt_per_K": {"300 K": -73, "600 K": -64, "900 K": -57}, "undoped_seebeck_coefficient_by_axis_microvolt_per_K": {"a": {"300 K": 12, "600 K": 34, "900 K": 23}, "b": {"300 K": -128, "600 K": -135, "900 K": -140}, "c": {"300 K": -76, "600 K": -71, "900 K": -66}}, "undoped_conductivity_over_relaxation_time_1e18_per_ohm_m_s": {"300 K": 0.76, "600 K": 2.1, "900 K": 3.7}, "undoped_conductivity_over_relaxation_time_by_axis_1e18_per_ohm_m_s": {"a": {"300 K": 1.2, "600 K": 3.2, "900 K": 5.8}, "b": {"300 K": 0.44, "600 K": 1.2, "900 K": 2.1}, "c": {"300 K": 0.64, "600 K": 1.9, "900 K": 3.3}}, "undoped_carriers_of_each_sign_per_cm3": {"300 K": 3.3e+18, "600 K": 1.2e+19, "900 K": 2.7e+19}, "fermi_level_below_the_valence_band_top_eV": {"300 K": [-0.05, -0.02, 0.06, 0.31], "600 K": [-0.1, -0.08, 0.02, 0.31], "900 K": [-0.14, -0.12, -0.02, 0.3]}, "conductivity_mass_in_electron_masses": {"300 K": [0.69, 0.69, 0.68, 0.99], "600 K": [0.72, 0.72, 0.73, 1.0], "900 K": [0.79, 0.79, 0.8, 1.1]}, "seebeck_mass_in_electron_masses": {"300 K": [1.2, 1.2, 1.2, 0.66], "600 K": [1.1, 1.1, 1.0, 0.7], "900 K": [0.97, 0.97, 0.95, 0.73]}, "highest_power_factor_over_relaxation_time_1e10_W_per_m_K2_s": {"300 K": 7.7, "600 K": 14, "900 K": 18}, "doping_at_that_power_factor_per_cm3": {"300 K": 1e+20, "600 K": 2e+20, "900 K": 3e+20}, "seebeck_coefficient_at_that_power_factor_microvolt_per_K": {"300 K": 134, "600 K": 136, "900 K": 126}, "gap_of_these_bands_eV": 0.0}, "ground_state": {"method": "r²SCAN", "program": "dft", "energy_above_hull_meV_per_atom": 82, "magnetic_order": "none"}, "notes_on_the_results": {"notes": ["The undoped crystal's own electrons and holes change the coefficient by 10 μV/K or more up to 10¹⁹ per cm³ at 300 K, up to 10²⁰ at 600 K and up to 10²⁰ at 900 K, and the second set's often at heavier doping and lower temperature too. Those values, of which some even have their sign reversed, hang on the gap, and on giving electrons and holes the same relaxation time. r²SCAN can close a real gap. HSE06 gives these bands a gap of 0.73 eV.", "The bands have next to no gap or overlap, against a gap or overlap of under 0.05 eV without spin–orbit coupling. A narrow gap or an overlap can change much with the method, and these results with it.", "Within 0.3 eV of their top, the valence bands have maxima at the zone-boundary point k = (0, 0.5, 0) (one valley). Here k is in the reciprocal axes of the conventional cell. Valleys with a barrier of under 15 meV between them count as one.", "If the real crystal has a gap, even HSE06 may leave it too narrow or closed, since the structure was relaxed without one, which can move the bonds that set it.", "The values without an axis are for grains of all orientations side by side. It can conduct under 5% as well along b as it does at best, so the coefficient there is of little use, and a few carriers of the other sign can set it.", "The remaining notes are on the crystal's structure and ground state.", "The crystal lies 82 meV per atom above another structure of this formula, a measured one (COD 9009886) in space group I-42d."]}, "run_times": {"this_property": ["r²SCAN+SOC single point with band energies, 4 runs (8 atoms, 320 k-points): from 27 s (bands at 60 k-points) to 76 s (bands at 71 k-points) on 16 vCPUs (Intel Xeon), summing to 3.0 min.", "BoltzTraP2, band interpolation and Boltzmann transport (8 atoms, 12 bands, 187 irreducible k-points): 12 s on 4 vCPUs (AMD EPYC).", "BoltzTraP2, band interpolation and search for valleys (8 atoms, 12 bands, 187 irreducible k-points): 10 s on 4 vCPUs (AMD EPYC).", "Together these used 49 vCPU-minutes."]}}